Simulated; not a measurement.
{"formula": "K2ZrS4", "space_group": "Pbca", "property": "Bader charges", "method": {"name": "r²SCAN+rVV10, with Bader's analysis of the density", "program": "our DFT code", "known_error": "In our tests on over 100 crystals, our DFT code's and VASP's mean charges of an element differed by 0.01 e in the median, and by about 0.3 e at most, in perchlorates, where our DFT code's match a calculation with all the electrons."}, "notes": ["Sites are numbered by element in the order of the structure's list, and are given only where an element's atoms differ by 0.05 e or more.", "A Bader charge is not an oxidation state: in a salt it's usually smaller, and in an alloy it also counts how the atoms share the space.", "Our own script averages the atoms' charges, and gives any maximum of the density on a bond between two like atoms of a non-metal or metalloid to those atoms.", "The remaining notes are on the crystal's structure and ground state.", "The gap in r²SCAN+rVV10 is typically 20 to 30% too narrow, by our tests."], "values": {"mean_charges_e": {"K": 0.83, "Zr": 2.16, "S": -0.95}, "charges_of_unlike_sites_e": {"S1": -0.66, "S2": -0.7, "S3": -1.26, "S4": -1.2}, "mean_basin_volumes_Å3": {"K": 21.0, "Zr": 12.8, "S": 31.4}}, "structure": {"cell": {"a": 6.714, "b": 22.789, "c": 9.432}, "sites": [["K", "8c", 0.0619, 0.1972, 0.0659], ["K", "8c", 0.2053, 0.5317, 0.3563], ["Zr", "8c", 0.0551, 0.1323, 0.6698], ["S", "8c", 0.0698, 0.161, 0.4052], ["S", "8c", 0.116, 0.5884, 0.0519], ["S", "8c", 0.1302, 0.5662, 0.6639], ["S", "8c", 0.2087, 0.7071, 0.769]], "relaxed_in": "r²SCAN+rVV10", "starting_structure": "a calculated one from the Materials Project"}, "ground_state": {"method": "r²SCAN+rVV10", "program": "our DFT code", "energy_above_hull_meV_per_atom": 0, "magnetic_order": "none"}, "run_times": {"this_property": ["Our DFT code, r²SCAN+rVV10 single point with Bader charges (56 atoms, 30 k-points): 54 s on 16 vCPUs (AMD EPYC)."]}}